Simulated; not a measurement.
{"material": "rutile TiO₂ with 1 N for O and 1 interstitial H in 16 formula units, in the lowest arrangement found, stress-free", "wanted": "its permittivity, soft modes and gap, as a capacitor's dielectric", "series": ["rutile TiO₂ with 1 N for O in 16 formula units, made neutral, in the lowest arrangement found, stress-free: what makes it neutral changes", "rutile TiO₂ with n times 1 N for O and 1 interstitial H, in the lowest arrangement found, stress-free: the share changes"], "method": "Plane-wave PAW DFT in VASP 6.6.1 (a patched build, r10), at 0 K and without spin, in a neutral periodic cell, Ti₁₆HO₃₁N. It has a cutoff of 600 eV, mostly the GW potentials, a correction for Pulay stress, and 8 k-points, moved a quarter of a step off Γ. The learned potential PET-MAD relaxed all 20 distinct arrangements of the added and missing atoms. It then searched for distortions from 194 shaken starts, and PBEsol relaxed its lowest minimum. The arrangements had two searches, of which the second and longer favoured symmetric ones, and replaced the first only if PBEsol put it 3 meV per formula unit lower. Each functional relaxed the atoms and the lattice itself, and went on downhill wherever a vibration at Γ was unstable, alone or with a strain, whose stiffness was taken from the learned potential. So only distortions with this cell's period were tried. Force constants are by central differences: along all 144 directions in PBEsol, and along the soft and polar ones (20 in r²SCAN+rVV10 and 24 in the LDA) in the others, with PBEsol's between the rest. Optical permittivities and Born charges are by perturbation theory, which VASP doesn't have for meta-GGAs. So each permittivity that is labelled r²SCAN+rVV10 has that functional's structure and forces, but PBEsol's optical part and Born charges on that structure. For fields of 1 MV/cm, the atoms are relaxed at fixed strain under the field's forces on their zero-field Born charges, with the symmetry that the field leaves. Gaps are on a finer mesh through Γ. A hybrid's is for the r²SCAN+rVV10 structure, as PBEsol's gap there plus the hybrid's change from it on a coarse mesh. The dielectric-dependent hybrid is PBE0 with its share of exact exchange set to 1 over PBEsol's mean optical permittivity there.", "definitions": "Permittivities are relative and at fixed strain, for one domain with classical ions at 0 K, and have no part from moving walls, hopping defects or carriers. a, b and c are the conventional axes of the ideal rutile structure, as this cell deforms them. Where it shears them, values along a, b and c are along the three perpendicular directions that lie nearest to them. A mean is a third of the trace. A numerical range is for every force constant being 0.1 eV/Å² stiffer or softer, and a permittivity is given as over a value where a direction that carries a dipole is too flat to resolve. The permittivity between two fields is the change in electric displacement over the change in field, each applied to the relaxed cell. An axis's soft mode is the lowest transverse vibration that gives at least a tenth of the ions' permittivity along it, or else the one that gives most. Where several give about a tenth, a slight change in the forces can change which that is. A negative frequency is an imaginary one. A polar distortion is one that allows a polarisation which the ions on their ideal sites wouldn't, and may be only a dopant's off-centring. Shifts are from the nearest ideal sites, less the anions' mean shift. Their polarisation has no part from the electrons, and includes that of the atoms that move around a dopant or vacancy, which isn't ferroelectricity. Space groups hold within 0.012 Å, and coordinations are Hoppe's effective ones. A cell's framework is the bonds of the cations on Ti's sites, up to 1.3 times each one's mean length. The cell counts as its phase while it keeps most of the ideal framework's bonds, gains few others, and keeps roughly its shape, so it may be tilted, distorted, or rebuilt around a dopant.", "known_errors": ["Against measurements, where the first method is judged by marks that were set beforehand. In these checks alone, a cell with any polar distortion counts as having a 1/ε of 0, since none of the measured crystals is ferroelectric.", "1/ε of rutile, anatase, SnO₂ and GeO₂ at room temperature, in r²SCAN+rVV10, PBEsol and the LDA: 7 values are off by a mean 27%, 31% and 21%, or with signs −23%, −31% and −19% (mark 20%). That misses.", "1/ε of rutile, titanates and BaZrO₃ under 50 K, in r²SCAN+rVV10, PBEsol and the LDA: 6 values are off by a mean 32%, 49% and 31%, or with signs −27%, −49% and −2.7% (mark 20%). That misses.", "1/ε between undoped oxides or their axes, in r²SCAN+rVV10, PBEsol and the LDA: 20 changes are off by 23%, 24% and 26% of their mean size (mark 50%); the sign is right in 20, 20 and 20 of 20 (mark 80%). That passes. Scored again afterwards, with each polar cell's own permittivity: 20 changes are off by 24%, 26% and 26% of their mean size; the sign is right in 20, 19 and 20 of 20.", "1/ε with doping or alloying, in rutile, perovskites and MgO, where Al in rutile has only a sign, in r²SCAN+rVV10, PBEsol and the LDA: 7 changes are off by 132%, 122% and 136% of their mean size (mark 50%); the sign is right in 8, 5 and 7 of 10 (mark 80%). That misses. Scored again afterwards, with each polar cell's own permittivity: 7 changes are off by 62%, 72% and 63% of their mean size; the sign is right in 8, 6 and 7 of 10.", "SrTiO₃'s permittivity between ±1 MV/cm at room temperature, from a fit that is probably extrapolated, and which of two directions in rutile a field lowers more, in r²SCAN+rVV10, PBEsol and the LDA: 1 value is off by 39%, 54% and 17%, or with signs 39%, 54% and 17% (mark 30%); the sign is right in 1, 1 and 1 of 1 (mark 100%). That misses.", "Undoped oxides' soft modes at room temperature, in r²SCAN+rVV10, PBEsol and the LDA: 11 values are off by a mean 17%, 27% and 15%, or with signs −14%, −27% and −9% (mark 15%). That misses.", "Undoped oxides' lattice constants at room temperature, in r²SCAN+rVV10, PBEsol and the LDA: 12 values are off by a mean 0.2%, 0.3% and 1.2%, or with signs −0.2%, −0.3% and −1.2% (mark 0.5%). That passes.", "Undoped oxides' optical permittivity, which for the first method is PBEsol's on its structure, in r²SCAN+rVV10, PBEsol and the LDA: 7 values are off by a mean 15%, 16% and 15%, or with signs 15%, 16% and 15% (mark 10%). That misses.", "Undoped oxides' gaps, mostly optical ones, in HSE06, the dielectric-dependent hybrid, r²SCAN+rVV10, PBEsol and the LDA: 18 values are off by a mean 8%, 6%, 29%, 42% and 40%, or with signs −2.6%, 3.0%, −29%, −42% and −40% (mark 10%); 11 changes are off by 38%, 20%, 38%, 48% and 43% of their mean size (mark 50%); the sign is right in 10, 11, 10, 9 and 10 of 11 (mark 80%). That passes.", "Undoped rutile TiO₂ is much too soft here. Its permittivity in r²SCAN+rVV10 is about 270 along a and 440 along c, against a measured 90 and 167 at room temperature, and 115 and 251 at 4 K (Samara and Peercy). So it probably turns polar too readily with strain or dopants. In PBEsol even the stress-free crystal distorts, by its vibration at (½, ½, ¼), which the real one doesn't.", "A ferroelectric cell's permittivity is that of one frozen domain. So a dopant or strain that makes it more polar can lower it here, and yet raise it at room temperature, by bringing the Curie point nearer. No such permittivity has a check against measurements.", "A finer k-mesh moved a soft mode's force constant by up to 0.1 eV/Å² in rutile, anatase and SrTiO₃, which is about 3% of a permittivity of 100, and 30% of one of 1,000. Equivalent axes can differ by as much. Four cases were repeated whole on finer meshes, which moved their gaps by under 1%.", "In the first 63 repeats in Quantum ESPRESSO, with other potentials, PBEsol's 1/ε differed by a median 3%. Soft crystals differed more: KTaO₃'s permittivity was about 330 here and 2,500 there, and BaO's 109 and 75.", "A doped cell is one arrangement, and not an average over them. So the arrangement, and the cell's shape, can decide the sign of a change, and of a trend with the share.", "The learned potential slightly favours polar forms. Of the first 135 cells that were searched again from another seed, two ended lower, by 1 and 4 meV per formula unit. "], "doubts": ["Some of these results are doubtful; see the notes after them."], "static_permittivity_along_a_b_c": {"r²SCAN+rVV10": [164, 192, 307], "PBEsol": [198, 231, 492], "LDA": [130, 161, 256]}, "mean_static_permittivity": {"r²SCAN+rVV10": 221, "PBEsol": 307, "LDA": 182}, "principal_static_permittivities": {"r²SCAN+rVV10": [140, 216, 307], "PBEsol": [142, 286, 492], "LDA": [119, 172, 256]}, "optical_permittivity_along_a_b_c": {"PBEsol on the r²SCAN+rVV10 structure": [7.34, 7.41, 8.77], "PBEsol": [7.27, 7.33, 8.74], "LDA": [7.43, 7.5, 8.83]}, "along c (the most polarisable axis in PBEsol)": {"static_permittivity's_numerical_range": {"r²SCAN+rVV10": [286, 332], "PBEsol": [439, 560], "LDA": [243, 271]}, "permittivity_between_fields_of_±1_MV_per_cm": {"r²SCAN+rVV10": 261, "PBEsol": 350, "LDA": 232}, "polarisation_gained_in_each_field_uC_per_cm2": {"r²SCAN+rVV10": [22.99, 22.99], "PBEsol": [30.91, 30.91], "LDA": [20.46, 20.46]}, "energy_stored_in_each_field_J_per_cm3": {"r²SCAN+rVV10": [10.75, 10.75], "PBEsol": [13.23, 13.23], "LDA": [9.78, 9.78]}}, "soft_mode_along_a_b_c_per_cm": {"r²SCAN+rVV10": [116, 109, 81], "PBEsol": [57, 57, 69], "LDA": [137, 125, 128]}, "its_share_of_the_ions'_permittivity": {"r²SCAN+rVV10": [0.21, 0.16, 0.17], "PBEsol": [0.12, 0.14, 0.33], "LDA": [0.2, 0.26, 0.35]}, "the_cell's_lowest_and_highest_optical_vibration_per_cm": {"PBEsol": [57, 3154]}, "gap_eV": {"r²SCAN+rVV10": 2.29, "PBEsol": 1.95, "LDA": 1.93, "HSE06": 3.47, "dielectric-dependent hybrid": 3.08}, "dielectric-dependent_hybrid's_share_of_exact_exchange": 0.128, "space_group": {"r²SCAN+rVV10": "Cm, whose arrangement is itself polar", "PBEsol": "Cm, whose arrangement is itself polar", "LDA": "Cm, whose arrangement is itself polar"}, "a_b_c_A": {"r²SCAN+rVV10": [4.565, 4.627, 2.955], "PBEsol": [4.572, 4.635, 2.944], "LDA": [4.521, 4.6, 2.923]}, "angles_deg": {"r²SCAN+rVV10": [90.0, 90.0, 89.9], "PBEsol": [90.0, 90.0, 90.0], "LDA": [90.0, 90.0, 89.9]}, "volume_per_formula_unit_A3": {"r²SCAN+rVV10": 31.21, "PBEsol": 31.2, "LDA": 30.4}, "mean_polar_shift_of_Ti_along_a_b_c_A": {"r²SCAN+rVV10": [-0.041, 0.02, 0.0], "PBEsol": [-0.047, 0.027, 0.0], "LDA": [-0.033, 0.02, 0.0]}, "polarisation_of_the_ions'_shifts_by_formal_charges_uC_per_cm2": {"r²SCAN+rVV10": 9.2, "PBEsol": 11.1, "LDA": 8.0}, "what_explains_them_in_r²SCAN+rVV10": {"by_element": {"Ti": {"mean_bond_A": 1.955, "shortest_bond_A": 1.862, "coordination": 5.9, "largest_shift_A": 0.15, "mean_PBEsol_born_charge_along_a_b_c_e": [6.09, 6.22, 7.49]}, "N": {"largest_shift_A": 0.19, "mean_PBEsol_born_charge_along_a_b_c_e": [-2.99, -2.96, -3.49]}, "O": {"largest_shift_A": 0.08, "mean_PBEsol_born_charge_along_a_b_c_e": [-3.06, -3.13, -3.77]}, "H": {"mean_bond_A": 1.027, "shortest_bond_A": 1.027, "coordination": 1.0, "largest_shift_A": 0.23, "mean_PBEsol_born_charge_along_a_b_c_e": [0.54, 0.36, 0.35]}}, "framework's_bonds": {"ideal": 96, "lost": 0, "new": 0}, "valence_edge": {"over_the_mean_potential_at_the_oxygen_cores_eV": 122.72, "elements'_shares": {"O": 0.96}}, "conduction_edge": {"over_the_mean_potential_at_the_oxygen_cores_eV": 125.01, "elements'_shares": {"Ti": 0.95, "O": 0.05}}}, "changes": {"from": "rutile TiO₂, stress-free", "1000 over the mean static permittivity": {"r²SCAN+rVV10": 1.4, "PBEsol": 1.2, "LDA": 1.4, "methods_agree_on_the_sign": "yes"}, "the permittivity between fields of ±1 MV/cm along the most polarisable axis": {"r²SCAN+rVV10": -43.0, "PBEsol": -65.0, "LDA": -40.0, "methods_agree_on_the_sign": "yes"}, "the gap, in eV": {"r²SCAN+rVV10": 0.08, "PBEsol": 0.08, "LDA": 0.09, "HSE06": 0.07, "dielectric-dependent hybrid": 0.08, "methods_agree_on_the_sign": "yes"}}, "r²SCAN+rVV10_structure": {"cell_A": [[4.567, 4.63, 5.911], [4.567, 4.629, -5.911], [-4.563, 4.625, -5.911]], "fractional_positions": {"Ti": "0.1286 0.3732 0.0067; 0.0007 0.9984 0.0089; 0.3759 0.1217 0.0072; 0.1275 0.8656 0.5123; 0.9968 0.5000 0.4962; 0.3739 0.6278 0.4986; 0.2642 0.2450 0.5192; 0.6264 0.3753 0.4986; 0.4962 0.0006 0.4962; 0.8779 0.1152 0.5123; 0.2516 0.7505 0.0012; 0.6289 0.8688 0.0072; 0.5073 0.4918 0.0089; 0.8799 0.6219 0.0067; 0.7402 0.2499 0.9903; 0.7540 0.7417 0.5123", "N": "0.0857 0.1156 0.4701", "O": "0.2219 0.2753 0.6978; 0.4731 0.0241 0.6978; 0.0311 0.4784 0.3043; 0.0959 0.6008 0.9951; 0.2827 0.2269 0.3043; 0.1548 0.1498 0.0051; 0.3453 0.3507 0.9948; 0.5942 0.1004 0.9938; 0.0303 0.9758 0.8018; 0.2776 0.7286 0.8018; 0.1553 0.6487 0.5012; 0.3460 0.8505 0.4943; 0.5285 0.4765 0.8026; 0.2206 0.7768 0.1933; 0.4062 0.4037 0.5026; 0.5965 0.6014 0.4951; 0.7792 0.2258 0.8026; 0.4701 0.5273 0.1933; 0.6499 0.1541 0.5012; 0.8449 0.3516 0.4943; 0.7160 0.2750 0.1917; 0.9667 0.0244 0.1917; 0.7211 0.7752 0.6963; 0.9715 0.5248 0.6963; 0.5299 0.9753 0.3046; 0.4045 0.9001 0.0045; 0.7798 0.7253 0.3046; 0.6549 0.6496 0.0051; 0.8455 0.8505 0.9948; 0.9072 0.3966 0.0106; 0.9044 0.8977 0.5067", "H": "0.0178 0.2046 0.3132"}}, "notes_on_the_results": {"doubts": ["In r²SCAN+rVV10 and PBEsol the cell is polar, so its permittivity may be a frozen ferroelectric's, and far from that at room temperature."]}, "run_times": ["a search with the learned potential PET-MAD, 2 runs (49 atoms): 167 to 296 s each on 16 vCPUs (Intel Xeon).", "a search with the learned potential PET-MAD, 2 runs (49 atoms): 294 to 380 s each on 32 vCPUs (AMD EPYC).", "PBEsol relaxation in VASP, 5 runs (49 atoms): 279 to 1,240 s each on 32 vCPUs (AMD EPYC).", "PBEsol forces on displaced atoms in VASP, 22 runs (49 atoms): 1,009 to 3,133 s each on 32 vCPUs (AMD EPYC, Intel Xeon).", "r²SCAN+rVV10 relaxation in VASP, 4 runs (49 atoms): 1,541 to 1,933 s each on 32 vCPUs (AMD EPYC, Intel Xeon).", "PBEsol permittivity and Born charges by perturbation theory in VASP, 3 runs (49 atoms): 2,577 to 2,854 s each on 32 vCPUs (AMD EPYC, Intel Xeon).", "r²SCAN+rVV10 forces on displaced atoms in VASP, 13 runs (49 atoms): 928 to 3,255 s each on 32 vCPUs (AMD EPYC, Intel Xeon).", "r²SCAN+rVV10 relaxation under constant forces in VASP, 2 runs (49 atoms): 1,844 to 4,601 s each on 32 vCPUs (AMD EPYC, Intel Xeon).", "r²SCAN+rVV10 levels on a fine mesh in VASP (49 atoms): 1,469 s on 32 vCPUs (AMD EPYC).", "PBEsol relaxation under constant forces in VASP, 2 runs (49 atoms): 737 to 1,231 s each on 32 vCPUs (Intel Xeon).", "PBEsol levels on a fine mesh in VASP, 3 runs (49 atoms): 580 to 979 s each on 32 vCPUs (AMD EPYC).", "LDA relaxation in VASP, 2 runs (49 atoms): 526 to 860 s each on 32 vCPUs (AMD EPYC).", "LDA forces on displaced atoms in VASP, 6 runs (49 atoms): 373 to 2,086 s each on 32 vCPUs (AMD EPYC, Intel Xeon).", "LDA permittivity and Born charges by perturbation theory in VASP (49 atoms): 2,851 s on 32 vCPUs (AMD EPYC).", "LDA relaxation under constant forces in VASP (49 atoms): 715 s on 32 vCPUs (AMD EPYC).", "LDA levels on a fine mesh in VASP (49 atoms): 789 s on 32 vCPUs (Intel Xeon).", "HSE06 single point in VASP, 2 runs (49 atoms): 937 to 1,949 s each on 32 vCPUs (AMD EPYC, Intel Xeon).", "dielectric-dependent hybrid single point in VASP (49 atoms): 2,867 s on 32 vCPUs (AMD EPYC)."]}